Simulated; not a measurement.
{"formula": "Y2FeRuSi2", "space_group": "P-4m2", "property": "Bader charges", "method": {"name": "r²SCAN, with Bader's analysis of the density", "program": "our DFT code", "known_error": "In our tests on over 100 crystals, our DFT code's and VASP's mean charges of an element differed by 0.01 e in the median, and by about 0.3 e at most, in perchlorates, where our DFT code's match a calculation with all the electrons."}, "notes": ["Sites are numbered by element in the order of the structure's list, and are given only where an element's atoms differ by 0.05 e or more.", "A range is over the atoms of one site, which the magnetic order or its distortion makes unlike.", "A Bader charge is not an oxidation state: in a salt it's usually smaller, and in an alloy it also counts how the atoms share the space.", "Our own script averages the atoms' charges, and gives any maximum of the density on a bond between two like atoms of a non-metal or metalloid to those atoms.", "Electrons between the atoms, as in an electride, count as an atom's unless the density has a maximum there.", "The remaining notes are on the crystal's structure and ground state.", "r²SCAN puts the magnetic metals Cr, Fe and Co too low in energy beside many of their compounds, so one that has been made can seem unstable, most of all where that element is among its competing phases.", "r²SCAN can give a metal moments that are too large, or that the real one lacks, and can choose the wrong order."], "caution": "The crystal's structure or ground state is in some doubt; see the notes after the results.", "values": {"mean_charges_e": {"Y": 1.52, "Fe": 0.09, "Ru": -1.05, "Si": -1.04}, "charges_of_unlike_sites_e": {"Si": {"from": -1.09, "to": -1.02}}, "mean_basin_volumes_Å3": {"Y": 17.1, "Fe": 12.8, "Ru": 19.1, "Si": 22.6}}, "structure": {"cell": {"a": 3.965, "c": 7.079}, "sites": [["Y", "2g", 0, 0.5, 0.3324], ["Fe", "1a", 0, 0, 0], ["Ru", "1b", 0.5, 0.5, 0], ["Si", "2g", 0, 0.5, 0.7984]], "relaxed_in": "r²SCAN", "starting_structure": "a calculated one from the Open Quantum Materials Database"}, "ground_state": {"method": "r²SCAN", "program": "our DFT code", "energy_above_hull_meV_per_atom": 72, "magnetic_order": "ferrimagnetic"}, "notes_on_the_results": {"notes": ["The remaining notes are on the crystal's structure and ground state.", "In its magnetic order, a distortion shifts atoms by up to 0.04 Å, which is averaged out in the structure that is given."]}, "run_times": {"this_property": ["Our DFT code, r²SCAN single point with Bader charges (12 atoms, 400 k-points, spin-polarised): 75 s on 16 vCPUs (AMD EPYC)."]}}